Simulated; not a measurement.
{"formula": "Fe2O(PO4)", "space_group": "C2/c", "property": "infrared spectrum", "method": {"name": "r²SCAN+U (U = 2.5 eV on Fe), from the harmonic vibrations at Γ and the Born charges, with those charges from Berry phases, and with the electronic permittivity in PBEsol+U (U = 3.5 eV on Fe)", "program": "dft", "known_error": "In our tests of r²SCAN on 200 measured infrared and Raman lines of 41 crystals, half of the frequencies were within 1.6% and nine in ten within 7%, soft ones worst, but no intensity was compared with a measurement; none of those tests was on a magnet."}, "notes": ["By symmetry, the optical modes are 8Ag + 10Bg, seen in Raman spectra alone; and 13Au + 14Bu, seen in infrared spectra alone.", "The lines are at their harmonic, transverse frequencies. Stability away from Γ wasn't calculated. Intensities are areas, averaged over directions and for a mole of the formula as it's written. A relative one has the largest as 100, and is null where symmetry forbids the line. Brackets give the direction of the field that is absorbed. Only the main shares of the kinetic energy are given. A line with no motion named may still stretch bonds.", "The remaining notes are on the crystal's structure and ground state.", "In our tests on oxides, the gap in r²SCAN with a U missed measured ones by 0.5 eV on average, and was about as often too wide as too narrow.", "r²SCAN+U can choose the wrong magnetic order, or give one to a crystal that really has none."], "caution": "Some of these results are doubtful; see the notes after them.", "structure": {"cell": {"a": 7.598, "b": 7.594, "c": 7.279, "beta": 121.05}, "sites": [["Fe", "4a", 0, 0, 0], ["Fe", "4c", 0.25, 0.25, 0], ["P", "4e", 0, 0.3753, 0.25], ["O", "4e", 0, 0.8872, 0.25], ["O", "8f", 0.0379, 0.2571, 0.1031], ["O", "8f", 0.1878, 0.4951, 0.3738]], "relaxed_in": "r²SCAN+U (U = 2.5 eV on Fe)", "starting_structure": "a measured one from the Crystallography Open Database"}, "values": {"infrared_active_lines": 27, "strongest_line_cm-1": 1046, "its_intensity_km_per_mol": 1398, "total_intensity_km_per_mol": 8679, "highest_polar_longitudinal_frequency_cm-1": 1095, "lines": [{"frequency_cm-1": 100, "symmetry": "Bu (⊥ b)", "relative_intensity": 21, "raman_active": false, "kinetic_energy": "Fe 52%, O 45%"}, {"frequency_cm-1": 102, "symmetry": "Au (∥ b)", "relative_intensity": 0, "raman_active": false, "kinetic_energy": "O 65%, Fe 33%", "motion": "turns PO₄ groups"}, {"frequency_cm-1": 107, "symmetry": "Bg", "relative_intensity": null, "raman_active": true, "kinetic_energy": "O 96%", "motion": "turns PO₄ groups"}, {"frequency_cm-1": 112, "symmetry": "Ag", "relative_intensity": null, "raman_active": true, "kinetic_energy": "O 96%", "motion": "turns PO₄ groups"}, {"frequency_cm-1": 114, "symmetry": "Bu (⊥ b)", "relative_intensity": 22, "raman_active": false, "kinetic_energy": "Fe 65%, O 30%"}, {"frequency_cm-1": 158, "symmetry": "Bu (⊥ b)", "relative_intensity": 6, "raman_active": false, "kinetic_energy": "Fe 97%"}, {"frequency_cm-1": 158, "symmetry": "Au (∥ b)", "relative_intensity": 0, "raman_active": false, "kinetic_energy": "Fe 97%"}, {"frequency_cm-1": 169, "symmetry": "Bu (⊥ b)", "relative_intensity": 0, "raman_active": false, "kinetic_energy": "Fe 92%"}, {"frequency_cm-1": 190, "symmetry": "Bg", "relative_intensity": null, "raman_active": true, "kinetic_energy": "O 75%, P 25%", "motion": "shifts PO₄ groups"}, {"frequency_cm-1": 192, "symmetry": "Au (∥ b)", "relative_intensity": 0, "raman_active": false, "kinetic_energy": "Fe 98%"}, {"frequency_cm-1": 225, "symmetry": "Au (∥ b)", "relative_intensity": 0, "raman_active": false, "kinetic_energy": "Fe 65%, O 33%"}, {"frequency_cm-1": 225, "symmetry": "Bu (⊥ b)", "relative_intensity": 0, "raman_active": false, "kinetic_energy": "Fe 62%, O 36%"}, {"frequency_cm-1": 237, "symmetry": "Au (∥ b)", "relative_intensity": 36, "raman_active": false, "kinetic_energy": "Fe 96%"}, {"frequency_cm-1": 242, "symmetry": "Bu (⊥ b)", "relative_intensity": 38, "raman_active": false, "kinetic_energy": "Fe 52%, O 44%"}, {"frequency_cm-1": 253, "symmetry": "Bg", "relative_intensity": null, "raman_active": true, "kinetic_energy": "O 98%", "motion": "turns PO₄ groups"}, {"frequency_cm-1": 267, "symmetry": "Ag", "relative_intensity": null, "raman_active": true, "kinetic_energy": "O 73%, P 27%", "motion": "shifts PO₄ groups"}, {"frequency_cm-1": 269, "symmetry": "Bg", "relative_intensity": null, "raman_active": true, "kinetic_energy": "O 75%, P 25%", "motion": "shifts PO₄ groups"}, {"frequency_cm-1": 296, "symmetry": "Au (∥ b)", "relative_intensity": 2, "raman_active": false, "kinetic_energy": "Fe 71%, O 29%"}, {"frequency_cm-1": 325, "symmetry": "Bu (⊥ b)", "relative_intensity": 44, "raman_active": false, "kinetic_energy": "Fe 46%, O 44%", "motion": "stretches Fe–O"}, {"frequency_cm-1": 326, "symmetry": "Ag", "relative_intensity": null, "raman_active": true, "kinetic_energy": "O 99%"}, {"frequency_cm-1": 326, "symmetry": "Au (∥ b)", "relative_intensity": 40, "raman_active": false, "kinetic_energy": "Fe 47%, O 43%", "motion": "stretches Fe–O"}, {"frequency_cm-1": 331, "symmetry": "Bg", "relative_intensity": null, "raman_active": true, "kinetic_energy": "O 98%", "motion": "stretches Fe–O"}, {"frequency_cm-1": 344, "symmetry": "Bu (⊥ b)", "relative_intensity": 4, "raman_active": false, "kinetic_energy": "O 91%", "motion": "turns PO₄ groups"}, {"frequency_cm-1": 358, "symmetry": "Ag", "relative_intensity": null, "raman_active": true, "kinetic_energy": "O 100%", "motion": "bends PO₄ groups"}, {"frequency_cm-1": 366, "symmetry": "Bu (⊥ b)", "relative_intensity": 20, "raman_active": false, "kinetic_energy": "O 92%", "motion": "stretches Fe–O"}, {"frequency_cm-1": 367, "symmetry": "Au (∥ b)", "relative_intensity": 29, "raman_active": false, "kinetic_energy": "O 91%", "motion": "stretches Fe–O"}, {"frequency_cm-1": 387, "symmetry": "Au (∥ b)", "relative_intensity": 9, "raman_active": false, "kinetic_energy": "O 73%, Fe 27%", "motion": "bends PO₄ groups"}, {"frequency_cm-1": 471, "symmetry": "Ag", "relative_intensity": null, "raman_active": true, "kinetic_energy": "O 100%", "motion": "bends PO₄ groups"}, {"frequency_cm-1": 514, "symmetry": "Au (∥ b)", "relative_intensity": 0, "raman_active": false, "kinetic_energy": "O 98%", "motion": "bends PO₄ groups"}, {"frequency_cm-1": 531, "symmetry": "Bu (⊥ b)", "relative_intensity": 7, "raman_active": false, "kinetic_energy": "O 73%, P 20%", "motion": "bends PO₄ groups"}, {"frequency_cm-1": 546, "symmetry": "Bg", "relative_intensity": null, "raman_active": true, "kinetic_energy": "O 94%", "motion": "stretches Fe–O"}, {"frequency_cm-1": 552, "symmetry": "Bu (⊥ b)", "relative_intensity": 52, "raman_active": false, "kinetic_energy": "O 73%, P 20%", "motion": "stretches Fe–O"}, {"frequency_cm-1": 567, "symmetry": "Bg", "relative_intensity": null, "raman_active": true, "kinetic_energy": "O 67%, P 33%", "motion": "stretches Fe–O"}, {"frequency_cm-1": 598, "symmetry": "Bg", "relative_intensity": null, "raman_active": true, "kinetic_energy": "O 72%, P 28%", "motion": "bends PO₄ groups"}, {"frequency_cm-1": 599, "symmetry": "Ag", "relative_intensity": null, "raman_active": true, "kinetic_energy": "O 72%, P 28%", "motion": "bends PO₄ groups"}, {"frequency_cm-1": 605, "symmetry": "Bu (⊥ b)", "relative_intensity": 7, "raman_active": false, "kinetic_energy": "O 65%, P 29%", "motion": "bends PO₄ groups"}, {"frequency_cm-1": 606, "symmetry": "Au (∥ b)", "relative_intensity": 8, "raman_active": false, "kinetic_energy": "O 66%, P 29%", "motion": "bends PO₄ groups"}, {"frequency_cm-1": 1021, "symmetry": "Au (∥ b)", "relative_intensity": 0, "raman_active": false, "kinetic_energy": "O 99%", "motion": "stretches P–O symmetrically"}, {"frequency_cm-1": 1023, "symmetry": "Bu (⊥ b)", "relative_intensity": 75, "raman_active": false, "kinetic_energy": "O 65%, P 35%", "motion": "stretches P–O antisymmetrically"}, {"frequency_cm-1": 1026, "symmetry": "Ag", "relative_intensity": null, "raman_active": true, "kinetic_energy": "O 95%", "motion": "stretches P–O"}, {"frequency_cm-1": 1032, "symmetry": "Bg", "relative_intensity": null, "raman_active": true, "kinetic_energy": "O 60%, P 40%", "motion": "stretches P–O antisymmetrically"}, {"frequency_cm-1": 1033, "symmetry": "Ag", "relative_intensity": null, "raman_active": true, "kinetic_energy": "O 65%, P 35%", "motion": "stretches P–O antisymmetrically"}, {"frequency_cm-1": 1046, "symmetry": "Bu (⊥ b)", "relative_intensity": 100, "raman_active": false, "kinetic_energy": "O 60%, P 40%", "motion": "stretches P–O antisymmetrically"}, {"frequency_cm-1": 1047, "symmetry": "Au (∥ b)", "relative_intensity": 99, "raman_active": false, "kinetic_energy": "O 60%, P 40%", "motion": "stretches P–O antisymmetrically"}, {"frequency_cm-1": 1081, "symmetry": "Bg", "relative_intensity": null, "raman_active": true, "kinetic_energy": "O 65%, P 35%", "motion": "stretches P–O antisymmetrically"}]}, "ground_state": {"method": "r²SCAN+U", "program": "dft", "energy_above_hull_meV_per_atom": 2, "magnetic_order": "antiferromagnetic"}, "notes_on_the_results": {"notes": ["HSE06 gave no electronic permittivity. The response to a field didn't converge with the k-points of our usual mesh, and no finer one was run. So PBEsol stood in for HSE06, with a U of 3.5 eV on Fe. In our tests PBEsol+U's value was 8 to 34% above HSE06's in seven magnets, and 81% in one with a narrow gap, so it doesn't compare well with another crystal's in HSE06.", "The second strongest line, at 1047 cm⁻¹, is 99% as strong as the strongest, so a small error could make them change places.", "The Born charges, as means over directions and each element's atoms, are 3.10 for Fe, 4.14 for P and −2.07 for O."]}, "run_times": {"this_property": ["r²SCAN+U finite-difference Γ-point phonons with their ground state (16 atoms, 200 k-points, spin-polarised): 32 min on 16 vCPUs (AMD EPYC).", "r²SCAN+U single point with Berry-phase polarisation, 25 runs (16 atoms, 245 k-points, spin-polarised): 87 s to 3.3 min each on 16 vCPUs, summing to 53 min.", "HSE06 single point (16 atoms, 45 k-points, spin-polarised): 3.8 min on 16 vCPUs (AMD EPYC).", "HSE06 DFPT permittivity and Born charges with their ground state (16 atoms, 45 k-points, spin-polarised): 27 min on 32 vCPUs (AMD EPYC).", "PBEsol+U single point, 3 runs (16 atoms, spin-polarised): from 8 s (32 k-points, light settings) to 13 s (60 k-points) on 4 vCPUs (AMD EPYC), summing to 31 s.", "PBEsol+U single point (16 atoms, 200 k-points, spin-polarised): 15 s on 16 vCPUs (AMD EPYC).", "PBEsol+U search for the lowest filling of the orbitals (16 atoms, 18 k-points, spin-polarised, light settings): 11 s on 4 vCPUs (AMD EPYC).", "PBEsol+U single point with band energies, 4 runs (16 atoms, 200 k-points, spin-polarised): from 13 s (bands at 8 k-points) to 36 s (bands at 307 k-points) on 16 vCPUs, summing to 91 s.", "PBEsol+U DFPT permittivity and Born charges with their ground state (16 atoms, 200 k-points, 1,120-point k-mesh for the field's response in a reduced basis, spin-polarised): 10 min on 32 vCPUs (Intel Xeon).", "Together these used 44 vCPU-hours."]}}